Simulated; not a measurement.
{"formula": "Fe2As", "space_group": "P4/nmm", "property": "surface energy and work function", "of": {"face": "(1 0 0)", "termination": "Fe2As, with Fe2As at 1.91 Å beneath it as cut"}, "method": {"name": "r²SCAN on a slab", "program": "dft", "known_error": "In our r²SCAN tests on four faces of Fe and Ni, work functions were 0.25 to 1.0 eV too low, and Fe's mean surface energy matched measurement; other magnets' are untested."}, "notes": ["The slab was started in the crystal's magnetic order, and no other was tried at the face.", "The surface stress is rough: in our test on one face of a metal, it went from 0.8 to 1.9 N/m with the mesh and the thickness.", "The moments are sizes, for each element's outermost atoms, however deep those lie. Each is within a sphere whose radius is about 0.4 of its atom's shortest bond, so a change in that bond at the face changes the value by that alone.", "The cut breaks 27.4 Fe–As (2.50 to 2.71 Å) and 18.3 Fe–Fe (2.49 to 2.71 Å) bonds per nm², for the two new faces together.", "The slab is bare and stoichiometric. A learned potential (PET-OMat) chose its cut and starting positions, from which r²SCAN relaxed it. A reconstruction may have been missed, and no other thickness was tried.", "The remaining notes are on the crystal's structure and ground state.", "r²SCAN puts the magnetic metals Cr, Fe and Co too low in energy beside many of their compounds, so one that has been made can seem unstable, most of all where that element is among its competing phases.", "r²SCAN can give a metal moments that are too large, or that the real one lacks, and can choose the wrong order."], "caution": "Some of these results are doubtful; see the notes after them.", "values": {"surface_energy_J_per_m2": 1.12, "work_function_eV": 4.5, "tensile_surface_stress_averaged_over_directions_N_per_m": -1.2, "outer_atoms_move_out_from_slab_middle_A": {"Fe": {"least": -1.85, "greatest": -0.12}, "As": 0.24}, "moment_within_spheres_of_topmost_atoms_μB": {"Fe": {"least": 2.24, "greatest": 2.89}}, "their_moment_within_spheres_in_the_crystal_μB": {"Fe": {"least": 2.6, "greatest": 2.94}}}, "structure": {"origin_choice": 2, "cell": {"a": 3.83, "c": 5.72}, "sites": [["Fe", "2a", 0.75, 0.25, 0], ["Fe", "2c", 0.25, 0.25, 0.2793], ["As", "2c", 0.25, 0.25, 0.7186]], "relaxed_in": "r²SCAN", "starting_structure": "a measured one from the Crystallography Open Database", "slab": {"atoms": 72, "thickness_A": 11.5, "surface_cell": {"a": 7.66, "b": 11.44, "gamma": 90.0}}}, "ground_state": {"method": "r²SCAN", "program": "dft", "energy_above_hull_meV_per_atom": 42, "magnetic_order": "antiferromagnetic"}, "notes_on_the_results": {"notes": ["Relaxing forms new Fe–As bonds of 2.37 Å in place of severed ones, and doubles the face's cell.", "It moves Fe atoms by up to 2.3 Å, so the values are of a face that has rearranged, and may no longer end as it was cut.", "The remaining notes are on the crystal's structure and ground state.", "Its volume ends 7% larger than in the measured structure from which it began, which is beyond the usual error.", "Learned potentials relaxed some other structures of this formula and put them higher, and DFT didn't calculate them, so one may still be lower."]}, "run_times": {"this_property": ["The learned potential PET-OMat, first guess at the structure, which DFT may not use (12 atoms): 14 s on 4 vCPUs (AMD EPYC).", "The learned potential PET-OMat, screening and relaxations of candidate slabs, 3 runs (at most 96 atoms): from 64 s (1 face) to 7.7 min (12 faces) on 16 vCPUs (AMD EPYC), summing to 11 min.", "r²SCAN relaxation in a fixed cell, 3 runs (spin-polarised, cell with vacuum): from 17 s (12 atoms, 100 k-points, 5 steps) to 6.2 min (72 atoms, 20 k-points, 7 steps) on 16 vCPUs (AMD EPYC), summing to 8.2 min.", "r²SCAN single point, 6 runs (spin-polarised): from 19 s (12 atoms, 225 k-points, cell with vacuum) to 6.0 min (72 atoms, 40 k-points, cell with vacuum) on 16 vCPUs (AMD EPYC), summing to 10 min.", "Together these used 7.9 vCPU-hours.", "These runs were for 3 cuts of its faces together."]}}